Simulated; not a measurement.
{"formula": "Sc3AlO6", "space_group": "R-3", "property": "core-level shift in X-ray photoemission", "of": {"line": "O 1s", "reference": "IrO₂, in space group 136"}, "method": {"name": "r²SCAN without spin–orbit coupling, with a core electron taken out of one atom in a supercell of 40 atoms, and the valence electrons relaxed (ΔSCF). Our own script subtracts the reference crystal's result", "program": "VASP 6.6.1, with our DFT code and pydefect 0.10.1 for a charged supercell's images", "known_error": "In our tests on 16 lines of oxides with a gap, 11 shifts were 0.4 to 1.5 eV above the measured ones, by 1.1 on average, and the others, which were Ti's and those of the narrow-gap Bi₂O₂Se, were up to 0.8 below them."}, "notes": ["The hole leaves the supercell charged. The screening part includes a correction of +0.68 eV for its periodic images, with the electrons' permittivity of 4.0 that our DFT code gives in r²SCAN.", "Counted from the valence band's top, as the known error's measurements of such crystals are too, a shift tells as much of that top as of the atom's charge. Counted from the Fermi level, as most spectra are, the line would lie higher by up to that top's real distance from the conduction band. The top is r²SCAN's, whose error differs between kinds of state, so a small shift between two crystals with unlike tops may be the functional's.", "The sites of O are numbered as the structure lists them, and a value without a site is the mean over its atoms.", "A positive shift is a higher binding energy than the reference's. The initial-state part is from the level's depth in the ground state, and the screening part is positive where the hole is screened less well than in the reference. Satellites, vibrations and surfaces are left out.", "The level's depth is from the crystal's own cell, and the screening part from two runs of the supercell with the same settings, with the hole and without. There the hole's atom is a species of its own, and the others may have softer PAW files.", "The reference was calculated at its measured structure.", "The remaining notes are on the crystal's structure and ground state.", "The gap in r²SCAN is typically 20 to 30% too narrow, by our tests."], "structure": {"cell": {"a": 8.681, "c": 10.098}, "sites": [["Sc", "18f", 0.0423, 0.2679, 0.205], ["Al", "3a", 0, 0, 0], ["Al", "3b", 0, 0, 0.5], ["O", "18f", 0.0269, 0.1846, 0.8843], ["O", "18f", 0.0263, 0.202, 0.4011]], "relaxed_in": "r²SCAN", "starting_structure": "a calculated one from the Alexandria database"}, "values": {"binding_energy_from_the_valence_band_top_eV": 527.75, "binding_energy_shift_eV": -2.25, "initial_state_part_eV": -4.12, "screening_part_eV": 1.87, "binding_energy_from_the_valence_band_top_by_site_eV": {"O1": 527.77, "O2": 527.72}, "binding_energy_shift_by_site_eV": {"O1": -2.23, "O2": -2.28}, "initial_state_part_by_site_eV": {"O1": -4.11, "O2": -4.12}, "screening_part_by_site_eV": {"O1": 1.89, "O2": 1.84}, "counted_from": "the valence band's top", "reference_counted_from": "the Fermi level"}, "ground_state": {"method": "r²SCAN", "program": "our DFT code", "energy_above_hull_meV_per_atom": 0, "magnetic_order": "none"}, "run_times": {"this_property": ["Our DFT code, r²SCAN DFPT permittivity and Born charges with their ground state (20 atoms, 54 k-points, 54-point k-mesh for the density and further k-points of its own for the field's response): 7 s on 16 vCPUs (AMD EPYC).", "pydefect, image-charge correction: 1 s on 4 vCPUs (Intel Xeon).", "Its runs, timed or not, include those on its reference."]}}